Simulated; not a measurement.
{"formula": "Zr2PtIn", "space_group": "P4/mmm", "property": "Bader charges", "method": {"name": "r²SCAN, with Bader's analysis of the density", "program": "our DFT code", "known_error": "In our tests on over 100 crystals, our DFT code's and VASP's mean charges of an element differed by 0.01 e in the median, and by about 0.3 e at most, in perchlorates, where our DFT code's match a calculation with all the electrons."}, "notes": ["A Bader charge is not an oxidation state: in a salt it's usually smaller, and in an alloy it also counts how the atoms share the space.", "Our own script averages the atoms' charges, and gives any maximum of the density on a bond between two like atoms of a non-metal or metalloid to those atoms.", "Electrons between the atoms, as in an electride, count as an atom's unless the density has a maximum there.", "The values leave out spin–orbit coupling."], "structure": {"cell": {"a": 3.105, "c": 8.339}, "sites": [["Zr", "2g", 0, 0, 0.2253], ["Pt", "1c", 0.5, 0.5, 0], ["In", "1d", 0.5, 0.5, 0.5]], "relaxed_in": "r²SCAN", "starting_structure": "a calculated one from the Alexandria database"}, "values": {"mean_charges_e": {"Zr": 1.26, "Pt": -1.64, "In": -0.88}, "mean_basin_volumes_Å3": {"Zr": 15.7, "Pt": 23.4, "In": 25.5}}, "ground_state": {"method": "r²SCAN", "program": "our DFT code", "energy_above_hull_meV_per_atom": 116, "magnetic_order": "none"}, "run_times": {"this_property": ["Our DFT code, r²SCAN single point with Bader charges (4 atoms, 2,560 k-points): 12 s on 4 vCPUs (AMD EPYC)."]}}